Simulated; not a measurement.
{"formula": "Y2TaMnSi2", "space_group": "P-4m2", "property": "relaxed structure and formation energy", "method": {"name": "r²SCAN", "program": "dft", "known_error": "On magnetic metals in our tests, it missed measured formation enthalpies by 0.08 eV per atom and volumes by 2% on average. Its competing phases and elements may have used any of our builds. Put on one zero, their energies agreed within 0.13 meV per atom in nine of ten, but about one magnetic run in fifty ended in another state."}, "notes": ["A learned potential took the relaxation's first steps, and DFT finished it. No distortion of lower symmetry was looked for, except any that an order of spins or orbitals brings, so the crystal may be unstable against one.", "The values with spin–orbit coupling rest on a further run, with no atom moved and the spins started along c. All the others leave it out.", "The hull is built from a list of measured and predicted phases of these elements, in the same method. Most of those were relaxed by a learned potential and then loosely by DFT, which in a few left the potential's cell as it was.", "In our tests the cohesive energies of 22 transition metals missed by 0.4 eV per atom on average, and a compound carries its elements' errors in proportion.", "The states at the Fermi level are averaged over about 0.1 eV.", "Our list of phases has no other structure of this formula, so none was compared.", "r²SCAN can give a metal moments that are too large, or that the real one lacks, and can choose the wrong order."], "structure": {"cell": {"a": 3.971, "c": 7.556}, "sites": [["Y", "2g", 0, 0.5, 0.3463], ["Ta", "1a", 0, 0, 0], ["Mn", "1b", 0.5, 0.5, 0], ["Si", "2g", 0, 0.5, 0.7718]], "relaxed_in": "r²SCAN", "before_relaxation": {"source": "a calculated one from the Open Quantum Materials Database", "space_group": "P-4m2", "cell": {"a": 3.935, "c": 7.528}, "sites": [["Y", "2g", 0, 0.5, 0.3474], ["Ta", "1a", 0, 0, 0], ["Mn", "1b", 0.5, 0.5, 0], ["Si", "2g", 0, 0.5, 0.7717]]}}, "values": {"formation_energy_eV_per_atom": -0.615, "energy_above_hull_meV_per_atom": 62, "cohesive_energy_eV_per_atom": 5.41, "band_gap_eV": 0.0, "states_at_fermi_level_per_eV_per_atom": 0.44, "unenhanced_sommerfeld_coefficient_mJ_per_K2_per_mol_of_atoms": 1.03, "density_g_per_cm3": 6.55, "volume_Å3_per_atom": 19.85, "magnetic_order": "ferromagnetic", "kind_of_order_is_decided_in_this_method": true, "net_moment_μB_per_formula_unit": 3.27, "formation_energy_with_spin_orbit_eV_per_atom": -0.616, "band_gap_with_spin_orbit_eV": 0.0, "states_at_fermi_level_with_spin_orbit_per_eV_per_atom": 0.43, "dimensions_of_bonding": 3, "is_polar": false, "nearest_neighbours_Å": {"Mn–Si": 2.63, "Ta–Si": 2.63, "Y–Si": 2.95}, "neighbours": {"Y": "5 Si (4 at 2.95 and 1 at 3.22 Å), 2 Ta at 3.28 Å, 2 Mn at 3.28 Å and 4 Y at 3.64 Å", "Ta": "4 Si at 2.63 Å, 4 Mn at 2.81 Å and 4 Y at 3.28 Å", "Mn": "4 Si at 2.63 Å, 4 Ta at 2.81 Å and 4 Y at 3.28 Å", "Si": "2 Ta at 2.63 Å, 2 Mn at 2.63 Å and 5 Y (4 at 2.95 and 1 at 3.22 Å)"}, "shortest_distances_of_other_pairs_Å": {"Ta–Ta": 3.97, "Mn–Mn": 3.97, "Si–Si": 3.97}, "lowest_mixture_of_other_formulas": [{"formula": "YMnSi", "space_group": "P4/nmm", "share_of_atoms": 0.5, "formation_energy_eV_per_atom": -0.673, "structure_is_from": "the Materials Project"}, {"formula": "YTaSi", "space_group": "P4/nmm", "share_of_atoms": 0.5, "formation_energy_eV_per_atom": -0.681, "structure_is_from": "OQMD"}], "energy_above_that_mixture_meV_per_atom": 62}, "notes_on_the_results": {"notes": ["The formation energy is relative to hcp Y (ferromagnetic in r²SCAN, unlike the real metal; the moments lower that metal by about 40 meV per Y atom), bcc Ta, antiferromagnetic δ-Mn (lower in r²SCAN than its usual form) and diamond Si."]}, "run_times": {"relaxation_and_ground_state": ["The learned potential PET-OMat, first guess at the structure, which DFT may not use (6 atoms): 8 s on 4 vCPUs (AMD EPYC).", "r²SCAN single point, 2 runs (6 atoms, spin-polarised): 13 s (72 k-points) and 22 s (384 k-points, light settings) on 4 vCPUs (AMD EPYC).", "r²SCAN relaxation, 3 runs (spin-polarised): from 15 s (12 atoms, 196 k-points, 4 steps) to 58 s (12 atoms, 168 k-points, 5 steps) on 16 vCPUs, summing to 99 s.", "r²SCAN single point, 8 runs (spin-polarised): from 15 s (12 atoms, 196 k-points, light settings) to 75 s (12 atoms, 192 k-points, light settings) on 4 vCPUs, summing to 4.6 min.", "r²SCAN single point, 4 runs (spin-polarised): from 13 s (12 atoms, 392 k-points) to 26 s (12 atoms, 192 k-points, light settings) on 16 vCPUs (AMD EPYC), summing to 70 s.", "r²SCAN single point with band energies (6 atoms, 810 k-points, bands at 175 k-points, spin-polarised): 18 s on 16 vCPUs (Intel Xeon).", "r²SCAN single point with density of states (6 atoms, 144 k-points, 1,152-point k-mesh for the density of states, spin-polarised): 21 s on 4 vCPUs (AMD EPYC).", "r²SCAN+SOC single point with density of states (6 atoms, 144 k-points, 1,152-point k-mesh for the density of states): 14 s on 16 vCPUs (AMD EPYC).", "Together these used 76 vCPU-minutes."]}}